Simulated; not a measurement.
{"formula": "Ba3Ga2Ge3", "space_group": "Cmcm", "property": "Bader charges", "method": {"name": "r²SCAN, with Bader's analysis of the density", "program": "our DFT code", "known_error": "In our tests on over 100 crystals, our DFT code's and VASP's mean charges of an element differed by 0.01 e in the median, and by about 0.3 e at most, in perchlorates, where our DFT code's match a calculation with all the electrons."}, "notes": ["Sites are numbered by element in the order of the structure's list, and are given only where an element's atoms differ by 0.05 e or more.", "A Bader charge is not an oxidation state: in a salt it's usually smaller, and in an alloy it also counts how the atoms share the space.", "Our own script averages the atoms' charges, and gives any maximum of the density on a bond between two like atoms of a non-metal or metalloid to those atoms.", "Electrons between the atoms, as in an electride, count as an atom's unless the density has a maximum there."], "structure": {"cell": {"a": 4.653, "b": 12.838, "c": 15.351}, "sites": [["Ba", "4c", 0, 0.1493, 0.25], ["Ba", "8f", 0, 0.4281, 0.103], ["Ga", "8f", 0, 0.2653, 0.5979], ["Ge", "4c", 0, 0.842, 0.25], ["Ge", "8f", 0, 0.1569, 0.0443]], "relaxed_in": "r²SCAN", "starting_structure": "a calculated one from the Alexandria database"}, "values": {"mean_charges_e": {"Ba": 1.17, "Ga": -0.15, "Ge": -1.07}, "charges_of_unlike_sites_e": {"Ba1": 1.11, "Ba2": 1.19, "Ge1": -1.3, "Ge2": -0.95}, "mean_basin_volumes_Å3": {"Ba": 29.8, "Ga": 21.9, "Ge": 32.0}}, "ground_state": {"method": "r²SCAN", "program": "our DFT code", "energy_above_hull_meV_per_atom": 61, "magnetic_order": "none"}, "run_times": {"this_property": ["Our DFT code, r²SCAN single point with Bader charges (16 atoms, 192 k-points): 21 s on 16 vCPUs (AMD EPYC)."]}}